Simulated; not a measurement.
{"formula": "AcSnSbO6", "space_group": "P-31c", "property": "electric field gradients and quadrupole couplings", "method": {"name": "r²SCAN", "program": "dft", "known_error": "In our tests on 74 crystals, 83 quadrupole couplings of various elements lay typically 10% from the measured ones, and within 25% four times in five, though small ones can be far off."}, "notes": ["The gradients are for atoms at rest. Vzz is the tensor's principal value of largest size. A coupling is the size of eQVzz/h, for the isotope's tabulated quadrupole moment Q (Stone, IAEA, INDC(NDS)-0833, 2021).", "Spin–orbit coupling is left out, which can move the gradients at and beside Sn and Sb. In our tests it moved some heavy elements' by next to nothing, and Bi's in Bi₂Se₃ by over half.", "We haven't compared a gradient at Ac with measurement, so the known error doesn't cover it.", "The remaining notes are on the crystal's structure and ground state.", "The gap in r²SCAN is typically 20 to 30% too narrow, by our tests."], "caution": "Some of these results are doubtful; see the notes after them.", "structure": {"cell": {"a": 5.369, "c": 10.786}, "sites": [["Ac", "2b", 0, 0, 0], ["Sn", "2c", "1/3", "2/3", 0.25], ["Sb", "2d", "2/3", "1/3", 0.25], ["O", "12i", 0.0105, 0.3793, 0.6457]], "relaxed_in": "r²SCAN", "starting_structure": "a calculated one from the Alexandria database"}, "values": {"sites": {"Ac": {"Vzz_1e21_V_per_m2": -20.0, "asymmetry": 0.0}, "Sn": {"Vzz_1e21_V_per_m2": 4.19, "asymmetry": 0.0}, "Sb": {"Vzz_1e21_V_per_m2": 2.49, "asymmetry": 0.0, "Vzz_axis": "along c", "isotope": "121Sb", "quadrupole_coupling_size_MHz": 32.7, "highest_NQR_line_MHz": 9.81}, "O": {"Vzz_1e21_V_per_m2": -7.06, "asymmetry": 0.97, "isotope": "17O", "quadrupole_coupling_size_MHz": 4.37, "highest_NQR_line_MHz": 1.16}}}, "ground_state": {"method": "r²SCAN", "program": "dft", "energy_above_hull_meV_per_atom": 0, "magnetic_order": "none"}, "notes_on_the_results": {"notes": ["By Löwdin's projections, Sb's p orbital along the axis of Vzz holds 0.58 electrons, and the two across it 0.59 each on average. These counts move charge from anions to cations, so they compare only between sites with like neighbours, and to about 0.03 electron. In our tests an imbalance of under 0.2 electron followed the gradient poorly.", "Where the asymmetry is near 1, Vzz's sign and axis say little."]}, "run_times": {"this_property": ["r²SCAN single point with electric field gradients (18 atoms, 196 k-points): 17 s on 4 vCPUs (Intel Xeon).", "r²SCAN single point (18 atoms, 196 k-points): 25 s on 4 vCPUs (Intel Xeon).", "Together these used 2.8 vCPU-minutes."]}}